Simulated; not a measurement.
{"formula": "ZrIrP", "space_group": "P2_1/m", "property": "plasma frequency and Fermi velocity", "method": {"name": "r²SCAN", "program": "The DFT code and BoltzTraP2 26.3.1", "known_error": "In our tests on 28 metals, its plasma frequencies missed the measured ones by 13% in the median and were mostly too high, most of all in the magnets Fe and FeSn, at 1.7 and 2.6 times the measured."}, "notes": ["BoltzTraP2 interpolated the bands from 1464 irreducible k-points. The sums over the Fermi surface are at 300 K, without spin–orbit coupling. The plasma frequency is Drude's, unscreened. All electrons are taken to have one mean free path λ, which isn't calculated. Correlations that make electrons heavier are left out."], "caution": "The crystal's structure or ground state is in some doubt; see the notes after the results.", "structure": {"cell": {"a": 6.476, "b": 3.875, "c": 11.076, "beta": 90.44}, "sites": [["Zr", "2e", 0.0255, 0.25, 0.2113], ["Zr", "2e", 0.5287, 0.25, 0.1194], ["Zr", "2e", 0.6529, 0.25, 0.4212], ["Ir", "2e", 0.0172, 0.25, 0.5922], ["Ir", "2e", 0.1475, 0.25, 0.9582], ["Ir", "2e", 0.6338, 0.25, 0.7074], ["P", "2e", 0.2387, 0.25, 0.4171], ["P", "2e", 0.269, 0.25, 0.7505], ["P", "2e", 0.7605, 0.25, 0.9177]], "relaxed_in": "r²SCAN", "starting_structure": "a calculated one from the Alexandria database"}, "values": {"plasma_frequency_eV": 2.21, "rms_fermi_velocity_1e5_m_per_s": 3.17, "resistivity_times_mean_free_path_1e-16_ohm_m2": 34.3, "lowest_plasma_frequency_eV": 1.51, "highest_plasma_frequency_eV": 2.92, "resistivity_times_mean_free_path_along_best_axis_1e-16_ohm_m2": 21.1, "resistivity_times_mean_free_path_along_worst_axis_1e-16_ohm_m2": 61.9}, "ground_state": {"method": "r²SCAN", "program": "dft", "energy_above_hull_meV_per_atom": 20, "magnetic_order": "none"}, "notes_on_the_results": {"notes": ["The plasma frequency is 2.92 eV along b, 1.96 at 8° from c and 1.51 at 8° from the normal to the bc plane, with a root mean square of 2.21. On their own k-mesh, these sums have 0.29 states per eV and atom at the Fermi level.", "The resistivity times λ is 21.1 × 10⁻¹⁶ Ω m² along b, 41.8 at 4° from c and 61.9 at 4° from the normal to the bc plane, with a harmonic mean of 34.3.", "The remaining notes are on the crystal's structure and ground state.", "The crystal lies 20 meV per atom above another structure of this formula, one built by analogy with a form of ZrRhP, in space group Pnma."]}, "run_times": {"this_property": ["r²SCAN single point with band energies, 8 runs (18 atoms, 160 k-points): from 11 s (bands at 208 k-points) to 49 s (bands at 320 k-points) on 16 vCPUs, summing to 4.3 min.", "BoltzTraP2, band interpolation and Boltzmann transport, 4 runs (18 atoms, 7 bands): from 3 s (77 irreducible k-points) to 15 s (1,464 irreducible k-points) on 4 vCPUs (Intel Xeon), summing to 26 s.", "Together these used 70 vCPU-minutes."]}}